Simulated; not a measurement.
{"formula": "Mg3Ir2Si3", "space_group": "Pnma", "property": "electric field gradients and quadrupole couplings", "method": {"name": "r²SCAN", "program": "dft", "known_error": "These runs use's own PAW data, which differ from the ground state's."}, "notes": ["The gradients are for atoms at rest. Vzz is the tensor's principal value of largest size. A coupling is the size of eQVzz/h, for the isotope's tabulated quadrupole moment Q (Stone, IAEA, INDC(NDS)-0833, 2021). A site's number counts its element's sites in the structure's order.", "Spin–orbit coupling is left out, which can move the gradients at and beside Ir. In our tests it moved some heavy elements' by next to nothing, and Bi's in Bi₂Se₃ by over half."], "caution": "Some of these results are doubtful; see the notes after them.", "structure": {"cell": {"a": 7.121, "b": 14.691, "c": 5.2}, "sites": [["Mg", "4c", 0.1747, 0.25, 0.1153], ["Mg", "8d", 0.0132, 0.1254, 0.5998], ["Ir", "8d", 0.131, 0.6065, 0.8974], ["Si", "4c", 0.3256, 0.25, 0.6139], ["Si", "8d", 0.162, 0.0331, 0.1183]], "relaxed_in": "r²SCAN", "starting_structure": "a calculated one from the Alexandria database"}, "values": {"sites": {"Mg1": {"Vzz_1e21_V_per_m2": -0.75, "asymmetry": 0.69, "isotope": "25Mg", "quadrupole_coupling_size_MHz": 3.59, "highest_NQR_line_MHz": 0.999}, "Mg2": {"Vzz_1e21_V_per_m2": 2.0, "asymmetry": 0.98, "isotope": "25Mg", "quadrupole_coupling_size_MHz": 9.64, "highest_NQR_line_MHz": 2.56}, "Ir": {"Vzz_1e21_V_per_m2": -16.2, "asymmetry": 0.72, "Vzz_axis": "towards a neighbouring Si", "isotope": "191Ir", "quadrupole_coupling_size_MHz": 319, "highest_NQR_line_MHz": 173}, "Si1": {"Vzz_1e21_V_per_m2": 3.91, "asymmetry": 0.17}, "Si2": {"Vzz_1e21_V_per_m2": 7.58, "asymmetry": 0.36}}}, "ground_state": {"method": "r²SCAN", "program": "dft", "energy_above_hull_meV_per_atom": 67, "magnetic_order": "none"}, "notes_on_the_results": {"notes": ["By Löwdin's projections in the DFT code, Ir's d orbitals hold 8.34 electrons, and dxy + dx²−y² − (dxz + dyz)/2 − dz² is +0.10, with z along the axis of Vzz. These counts move charge from anions to cations, so they compare only between sites with like neighbours, and to about 0.03 electron. A positive imbalance makes Vzz more positive, but uneven p orbitals, which aren't counted, often outweigh it.", "The gradient at Ir is less sure than the known error says.", "At Mg1, Mg2, Si1 and Si2, a coarser mesh of k-points may change the gradient by up to a quarter, or by 0.04 × 10²¹ V/m² where it is small.", "Where the asymmetry is near 1, Vzz's sign and axis say little."]}, "run_times": {"this_property": ["r²SCAN single point with electric field gradients (32 atoms, 180 k-points): 2.3 min on 4 vCPUs (Intel Xeon).", "r²SCAN single point with electric field gradients on a coarser k-mesh as a check (32 atoms, 96 k-points): 26 s on 4 vCPUs (AMD EPYC).", "r²SCAN single point (32 atoms, 180 k-points): 31 s on 16 vCPUs (Intel Xeon).", "Together these used 19 vCPU-minutes."]}}